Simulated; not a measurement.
{"formula": "Cd(CH4N2S)2(SCN)2·2H2O", "space_group": "P-1", "property": "spin–orbit splittings at the band edges", "method": {"name": "r²SCAN with spin–orbit coupling", "program": "dft", "known_error": "In our tests on 11 semiconductors with no atom heavier than tellurium, r²SCAN's split-off energies were typically 5% under the measured ones (in Carrier and Wei, arXiv:cond-mat/0403409), while its gaps are usually too narrow, and its spin splittings have had only one test against measurement (Sakano et al., arXiv:1205.3005)."}, "notes": ["The bands, and so the gap, were made self-consistent with spin–orbit coupling, with no atom moved.", "The crystal has an inversion, which with time reversal keeps every level twofold, so no band's spins are split.", "Coordinates of k are in the reciprocal axes of the conventional cell.", "The remaining notes are on the crystal's structure and ground state.", "The gap in r²SCAN+rVV10 is typically 20 to 30% too narrow, by our tests."], "structure": {"cell": {"a": 5.76, "b": 7.15, "c": 8.66, "alpha": 75.14, "beta": 77.95, "gamma": 89.74}, "sites": [["Cd", "1a", 0, 0, 0], ["C", "2i", 0.0767, 0.2039, 0.5646], ["C", "2i", 0.4949, 0.2272, 0.0258], ["O", "2i", 0.3088, 0.5721, 0.6831], ["N", "2i", 0.1527, 0.8458, 0.4002], ["N", "2i", 0.1701, 0.3281, 0.4224], ["N", "2i", 0.3062, 0.1471, 0.0765], ["H", "2i", 0.0651, 0.3797, 0.3423], ["H", "2i", 0.2255, 0.9452, 0.2947], ["H", "2i", 0.2567, 0.7861, 0.4793], ["H", "2i", 0.2858, 0.593, 0.7922], ["H", "2i", 0.3061, 0.4312, 0.6999], ["H", "2i", 0.3475, 0.3639, 0.39], ["S", "2i", 0.2424, 0.6621, 0.0414], ["S", "2i", 0.2591, 0.1133, 0.6981]], "relaxed_in": "r²SCAN+rVV10", "starting_structure": "a measured one from the Crystallography Open Database"}, "values": {"r²SCAN_gap_without_the_coupling_eV": 3.95, "r²SCAN_gap_with_the_coupling_eV": 3.95, "valence_top_at": "zone-boundary point k = (0, 0.5, 0.5)", "conduction_bottom_at": "near k = (0.39, 0.25, 0.65)", "valence_spin_splitting_meV": 0, "valence_spin_splitting_coefficient_α_eV_Å": 0, "conduction_spin_splitting_meV": 0, "conduction_spin_splitting_coefficient_α_eV_Å": 0}, "ground_state": {"method": "r²SCAN+rVV10", "program": "dft", "energy_above_hull_meV_per_atom": 88, "magnetic_order": "none"}, "notes_on_the_results": {"notes": ["Without the coupling, neither edge is a threefold level that lies clear of the other bands, so no split-off energy is given.", "The remaining notes are on the crystal's structure and ground state.", "Its volume ends 5% smaller than in the measured structure from which it began. The calculation leaves out thermal and zero-point expansion."]}, "run_times": {"this_property": ["r²SCAN single point, 2 runs (29 atoms): 7 s (36 k-points) and 13 s (128 k-points) on 16 vCPUs (AMD EPYC).", "r²SCAN single point with band energies, 4 runs (29 atoms, 36 k-points): from 8 s (bands at 45 k-points) to 11 s (bands at 71 k-points) on 16 vCPUs (AMD EPYC), summing to 38 s.", "r²SCAN+SOC single point with band energies (29 atoms, 36 k-points, with a search for the band edges over many further k-points): 21 s on 16 vCPUs (AMD EPYC).", "Together these used 21 vCPU-minutes."]}}